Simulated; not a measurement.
{"subject": "Diffusion of Sn in place of Si, with one Si vacancy, along the (112)[1-10] symmetric tilt boundary of WSi2 (C11b)", "series": ["Vacancies, alone or with a guest, diffusing along the (112)[1-10] symmetric tilt boundary of WSi2 (C11b), in which the moving element changes", "Diffusion of Sn in place of Si, with one Si vacancy, along grain boundaries of WSi2 (C11b), in which the boundary changes"], "method": "Plane-wave PAW r²SCAN in our DFT code, at a cutoff of 330 eV, with no spin–orbit coupling, zero-point energy, tunnelling or entropy. The periodic cell has 168 sites and one defect, 9.1 Å from its images. Its size is fixed, as are the atoms at its second boundary, 14.1 Å away. The perfect crystal's cell has 81 sites, and meshes that are about as dense. A learned potential proposed the defect's forms and the hops between them, some of several atoms at once, within about 4.5 Å of the boundary. An optimiser of ours then relaxed on r²SCAN's forces the forms that might be lowest, and the forms and saddles of the lowest routes, aiming at 0.03 eV/Å, on 5 k-points and with a Gaussian smearing of 0.25 eV. Those runs had no spin. It passed by those of the host's hops that the potential, corrected by the case's DFT results, put about 0.3 eV or more under their route's top. Hops in which atoms pass from site to site in a ring round the cell, or that take an antisite about half its width from the rest of the defect, were left out. Each relaxed hop was traced from end to end, in steps that move no atom by more than about 1 Å, so a short one may have no points but its ends and its top. No frequencies were calculated. Each energy is a single point on 24 k-points, with a search for lower electronic states, extrapolated from a smearing of 0.15 eV. There the program solves a few k-points and interpolates to the rest, and the search's trials take a coarser mesh. The other methods are such single points on r²SCAN's deciding structures, on 24 k-points, scaled to their own volume of WSi2: PBEsol (330 eV, lengths × 0.9988) and RPBE (330 eV, lengths × 1.011). Lengths, charges and moments are r²SCAN's. A route is a chain of hops that carries Sn on without end, at least partly along the named direction, and its migration barrier is its highest point over that defect's lowest form. A guest and its vacancy or extra atom travel together, within about half the cell's width, so routes on which they part are left out. Of the host's atoms only Si was sent from site to site, so forms and routes with antisites weren't sought, though any that turned up count. They could raise or lower the barrier. Each migration barrier counts from the lowest state in its own cell, so where the boundary binds the mover it can have a higher one than the crystal and still carry more.", "known_errors": "In random cases without a gap, a second search, twice as hard and on another potential, changed the easiest direction's value by 0.03 eV on average (2% of the mean value), and by over 0.1 eV in 4 of 32, and the other direction's by 0.02 eV on average (1% of the mean value), and by over 0.1 eV in 3 of 32. In tests, mostly of metals' grain boundaries, a new search in a cell of about twice the area changed the easiest direction's value by 0.15 eV on average (8% of the mean value), and by over 0.1 eV in 7 of 12, and the other direction's by 0.13 eV on average (6% of the mean value), and by over 0.1 eV in 3 of 11. One ordered boundary or interface at 0 K isn't a real one, which is more disordered and has many routes. In MoSi2 and WSi2 a defect's energy can converge slowly with the cell's size. So a weak binding's sign may differ at a lower coverage. For Si sites at this twin the two cells' errors mostly cancel, so the perfect crystal's usual cell is kept. ", "lab_check": "Too few measurements could be compared to pass or fail our migration barriers in conducting compounds. The mean error of r²SCAN was 1.56 eV for 3 loosely measured activation energies of guests in films of TiN (205% of their size, with all of ours too high). Such measurements disagree widely, and a film may have open gaps between its grains.", "clean_boundary": {"method": "r²SCAN", "crystal": "C11b", "disorientation_deg": 60.27, "energy_J_m2": 1.663, "excess_volume_A": 0.39, "work_of_separation_J_m2": 3.43, "roomiest_hole_radius_A": 2.3, "roomiest_hole_radius_in_the_bulk_A": 1.74, "repeat_in_coincidence_cells": 1, "found_by": "A search of 8,055 trials on interatomic potentials, ranked by the learned PET-MAD, varied the grains' slide, the boundary's number of atoms and its repeat, at the crystal's composition. r²SCAN relaxed the lowest candidates, and this is the lowest of those that ended soundly, or the simplest that ties with it. Another form lies within 3% of its energy."}, "in_the_perfect_crystal": [{"defect": "Sn in place of Si, with one Si vacancy", "searched": {"PET-MAD": {"starts": 42, "forms": 11, "paths": 14}, "r²SCAN": {"forms": 3, "paths": 2}}, "forms": [{"form": "A", "Sn": {"neighbours_A": {"W": [2.67, 2.67, 2.67, 2.67, 2.79], "Si": [2.76, 2.76, 2.76, 2.76, 3.21, 3.21, 3.21, 3.22]}, "next_atom_beyond_those_A": 3.99, "Voronoi_volume_A3": 16.4, "from_the_nearest_Si_site_A": 0.16, "Bader_charge_e": 0.15}, "emptiest_Si_site_before_it_was_emptied": {"neighbours_A": {"Si": [2.58, 2.63, 2.63, 2.63, 2.63, 3.21, 3.21, 3.21, 3.21], "W": [2.61, 2.61, 2.61, 2.61, 2.61]}, "next_atom_beyond_those_A": 4.12, "Voronoi_volume_A3": 13.4}, "nearest_atom_to_that_site_now_A": 2.42, "Sn_to_that_A": 2.42, "over_the_lowest_form_eV": {"r²SCAN": 0.0}}, {"form": "B", "Sn": {"neighbours_A": {"W": [2.62, 2.63, 2.76, 2.76, 2.91], "Si": [2.64, 2.64, 2.74, 2.81, 2.99, 2.99, 3.36, 3.36]}, "next_atom_beyond_those_A": 3.99, "Voronoi_volume_A3": 16.2, "from_the_nearest_Si_site_A": 0.26, "Bader_charge_e": 0.3}, "emptiest_Si_site_before_it_was_emptied": {"neighbours_A": {"Si": [2.58, 2.63, 2.63, 2.63, 2.63, 3.21, 3.21, 3.21, 3.21], "W": [2.61, 2.61, 2.61, 2.61, 2.61]}, "next_atom_beyond_those_A": 4.12, "Voronoi_volume_A3": 13.4}, "nearest_atom_to_that_site_now_A": 2.37, "Sn_to_that_A": 2.37, "over_the_lowest_form_eV": {"r²SCAN": 0.02}}, {"form": "C", "Sn": {"neighbours_A": {"Si": [2.65, 2.65, 2.67, 2.71, 2.71, 3.21, 3.21, 3.33], "W": [2.66, 2.69, 2.69, 2.73, 2.73]}, "next_atom_beyond_those_A": 4.02, "Voronoi_volume_A3": 14.7, "from_the_nearest_Si_site_A": 0.07, "Bader_charge_e": 0.19}, "emptiest_Si_site_before_it_was_emptied": {"neighbours_A": {"Si": [2.58, 2.63, 2.63, 2.63, 2.63, 3.21, 3.21, 3.21, 3.21], "W": [2.61, 2.61, 2.61, 2.61, 2.61]}, "next_atom_beyond_those_A": 4.12, "Voronoi_volume_A3": 13.4}, "nearest_atom_to_that_site_now_A": 2.45, "Sn_to_that_A": 3.15, "over_the_lowest_form_eV": {"r²SCAN": 0.56}}], "main_hops": [{"hop": 1, "between_forms": ["B", "B"], "atoms_that_move_A": [["Sn", 2.1]], "Sn_at_the_top": {"neighbours_A": {"W": [2.49, 2.49], "Si": [2.69, 2.69, 2.69, 2.69]}, "next_atom_beyond_those_A": 3.24, "Voronoi_volume_A3": 17.7, "Bader_charge_e": 0.34}, "top_over_its_two_ends_eV": {"r²SCAN": [0.64, 0.64]}, "top_over_the_lowest_form_eV": {"r²SCAN": 0.66}}, {"hop": 2, "between_forms": ["B", "C"], "atoms_that_move_A": [["Si", 2.41]], "Si_at_the_top": {"neighbours_A": {"Si": [2.36, 2.47], "W": [2.38, 2.45, 2.71], "Sn": [2.77]}, "next_atom_beyond_those_A": 2.99, "Voronoi_volume_A3": 16.4, "Bader_charge_e": 0.01}, "top_over_its_two_ends_eV": {"r²SCAN": [0.92, 0.38]}, "top_over_the_lowest_form_eV": {"r²SCAN": 0.94}}], "lowest_route_in_any_direction": {"hops_in_a_repeat": 10, "repeat_A": 4.54, "highest_hop": 2, "migration_barrier_eV": {"r²SCAN": 0.94, "PBEsol": 0.94, "RPBE": 0.87}}}], "at_the_boundary": [{"defect": "Sn in place of Si, with one Si vacancy", "searched": {"PET-MAD": {"starts": 96, "forms": 91, "paths": 233}, "r²SCAN": {"forms": 34, "paths": 26, "further_tops_looked_at": 33}}, "forms": [{"form": "A", "Sn": {"height_A": 0.0, "neighbours_A": {"W": [2.78, 2.78, 3.07, 3.07, 3.2, 3.2], "Si": [2.88, 2.88, 2.88, 2.88, 3.32, 3.32]}, "next_atom_beyond_those_A": 3.65, "Voronoi_volume_A3": 19.5, "from_the_nearest_Si_site_A": 1.12, "Bader_charge_e": 0.2}, "emptiest_Si_site_before_it_was_emptied": {"height_A": 1.12, "neighbours_A": {"Si": [2.24, 2.44, 2.61, 2.61, 3.0, 3.0], "W": [2.46, 2.56, 2.73, 2.73]}, "next_atom_beyond_those_A": 3.58, "Voronoi_volume_A3": 14.0}, "nearest_atom_to_that_site_now_A": 1.37, "Sn_to_that_A": 4.57, "host_atoms_well_off_their_sites": 2, "over_the_lowest_form_eV": {"r²SCAN": 0.0}}, {"form": "B", "Sn": {"height_A": 0.0, "neighbours_A": {"W": [2.75, 2.75, 3.09, 3.09, 3.21, 3.21], "Si": [2.86, 2.86, 2.86, 2.86, 3.37, 3.37]}, "next_atom_beyond_those_A": 3.68, "Voronoi_volume_A3": 19.7, "from_the_nearest_Si_site_A": 1.12}, "emptiest_Si_site_before_it_was_emptied": {"height_A": 1.12, "neighbours_A": {"Si": [2.24, 2.44, 2.61, 2.61, 3.0, 3.0], "W": [2.46, 2.56, 2.73, 2.73]}, "next_atom_beyond_those_A": 3.58, "Voronoi_volume_A3": 14.0}, "nearest_atom_to_that_site_now_A": 1.13, "Sn_to_that_A": 1.13, "over_the_lowest_form_eV": {"r²SCAN": 0.04}}, {"form": "C", "Sn": {"height_A": 0.01, "neighbours_A": {"Si": [2.6, 2.76, 2.77, 2.77, 2.77], "W": [2.78, 2.78, 2.93, 2.93]}, "next_atom_beyond_those_A": 3.38, "Voronoi_volume_A3": 17.9, "from_the_nearest_Si_site_A": 1.25, "Bader_charge_e": 0.37}, "emptiest_Si_site_before_it_was_emptied": {"height_A": 1.12, "neighbours_A": {"Si": [2.24, 2.44, 2.61, 2.61, 3.0, 3.0], "W": [2.46, 2.56, 2.73, 2.73]}, "next_atom_beyond_those_A": 3.58, "Voronoi_volume_A3": 14.0}, "nearest_atom_to_that_site_now_A": 1.55, "Sn_to_that_A": 4.1, "host_atoms_well_off_their_sites": 1, "over_the_lowest_form_eV": {"r²SCAN": 1.13}}, {"form": "D", "Sn": {"height_A": 1.26, "neighbours_A": {"Si": [2.66, 2.7, 2.81, 3.15, 3.15, 3.18, 3.33, 3.36], "W": [2.7, 2.75, 2.75, 2.87, 2.88]}, "next_atom_beyond_those_A": 4.05, "Voronoi_volume_A3": 17.4, "from_the_nearest_Si_site_A": 0.22}, "emptiest_Si_site_before_it_was_emptied": {"height_A": 1.12, "neighbours_A": {"Si": [2.24, 2.44, 2.61, 2.61, 3.0, 3.0], "W": [2.46, 2.56, 2.73, 2.73]}, "next_atom_beyond_those_A": 3.58, "Voronoi_volume_A3": 14.0}, "nearest_atom_to_that_site_now_A": 1.81, "Sn_to_that_A": 2.43, "host_atoms_well_off_their_sites": 2, "over_the_lowest_form_eV": {"r²SCAN": 1.59}}, {"form": "E", "Sn": {"height_A": 0.01, "neighbours_A": {"Si": [2.51], "W": [2.6, 2.6, 2.77, 2.79]}, "next_atom_beyond_those_A": 3.19, "Voronoi_volume_A3": 18.4, "from_the_nearest_Si_site_A": 1.22, "Bader_charge_e": 0.13}, "emptiest_Si_site_before_it_was_emptied": {"height_A": 1.12, "neighbours_A": {"Si": [2.24, 2.44, 2.61, 2.61, 3.0, 3.0], "W": [2.46, 2.56, 2.73, 2.73]}, "next_atom_beyond_those_A": 3.58, "Voronoi_volume_A3": 14.0}, "nearest_atom_to_that_site_now_A": 1.61, "Sn_to_that_A": 4.15, "host_atoms_well_off_their_sites": 1, "over_the_lowest_form_eV": {"r²SCAN": 1.72}}, {"form": "F", "Sn": {"height_A": 0.17, "neighbours_A": {"Si": [2.66, 2.76, 2.85, 2.93], "W": [2.71, 2.83, 2.91, 2.96]}, "next_atom_beyond_those_A": 3.28, "Voronoi_volume_A3": 19.9, "from_the_nearest_Si_site_A": 1.17}, "emptiest_Si_site_before_it_was_emptied": {"height_A": 1.34, "neighbours_A": {"W": [2.59, 2.64, 2.64, 2.66, 2.76], "Si": [2.6, 2.61, 2.61, 2.68, 2.74]}, "next_atom_beyond_those_A": 3.4, "Voronoi_volume_A3": 14.6}, "nearest_atom_to_that_site_now_A": 1.9, "Sn_to_that_A": 2.48, "host_atoms_well_off_their_sites": 3, "over_the_lowest_form_eV": {"r²SCAN": 2.72}}, {"form": "G", "Sn": {"height_A": 0.1, "neighbours_A": {"Si": [2.55], "W": [2.58, 2.61, 2.74, 2.85]}, "next_atom_beyond_those_A": 3.16, "Voronoi_volume_A3": 19.1, "from_the_nearest_Si_site_A": 1.2, "Bader_charge_e": 0.1}, "emptiest_Si_site_before_it_was_emptied": {"height_A": 2.76, "neighbours_A": {"W": [2.6, 2.6, 2.61, 2.63, 2.76], "Si": [2.6, 2.65, 2.65, 2.66, 2.74, 3.0, 3.0, 3.23, 3.23]}, "next_atom_beyond_those_A": 4.11, "Voronoi_volume_A3": 13.7}, "nearest_atom_to_that_site_now_A": 2.44, "Sn_to_that_A": 3.51, "host_atoms_well_off_their_sites": 1, "over_the_lowest_form_eV": {"r²SCAN": 3.24}}], "main_hops": [{"hop": 1, "between_forms": ["D", "one that isn't listed"], "atoms_that_move_A": [["Si", 2.84], ["Sn", 2.4], ["Si", 1.04]], "Sn_at_the_top": {"height_A": 1.19, "neighbours_A": {"Si": [2.5, 2.57, 2.68, 2.91, 3.14], "W": [2.52, 2.61, 2.93]}, "next_atom_beyond_those_A": 3.2, "Voronoi_volume_A3": 17.5}, "top_over_the_lowest_form_eV": {"r²SCAN": 2.99}}, {"hop": 2, "between_forms": ["D", "F"], "atoms_that_move_A": [["Sn", 2.31], ["Si", 2.13], ["Si", 1.31]], "Sn_at_the_top": {"height_A": 0.54, "neighbours_A": {"Si": [2.52, 2.56], "W": [2.56, 2.71, 2.72]}, "next_atom_beyond_those_A": 3.14, "Voronoi_volume_A3": 19.0}, "top_over_its_two_ends_eV": {"r²SCAN": [1.44, 0.31]}, "top_over_the_lowest_form_eV": {"r²SCAN": 3.03}}, {"hop": 3, "between_forms": ["C", "E"], "atoms_that_move_A": [["Sn", 3.44], ["Si", 2.17], ["Si", 2.06]], "Sn_at_the_top": {"height_A": 0.0, "neighbours_A": {"W": [2.44, 2.44, 2.66, 2.68], "Si": [2.89, 2.94, 2.94, 2.98, 2.98, 3.03]}, "next_atom_beyond_those_A": 3.65, "Voronoi_volume_A3": 16.5, "Bader_charge_e": 0.05}, "top_over_its_two_ends_eV": {"r²SCAN": [2.5, 1.91]}, "top_over_the_lowest_form_eV": {"r²SCAN": 3.63}}, {"hop": 4, "between_forms": ["E", "G"], "atoms_that_move_A": [["Si", 2.48], ["Si", 2.39]], "Si_at_the_top": {"height_A": 1.15, "neighbours_A": {"Si": [2.25, 2.41, 2.72, 2.89], "W": [2.47, 2.49, 2.75, 2.85]}, "next_atom_beyond_those_A": 3.07, "Voronoi_volume_A3": 15.3, "Bader_charge_e": -0.16}, "top_over_its_two_ends_eV": {"r²SCAN": [2.07, 0.56]}, "top_over_the_lowest_form_eV": {"r²SCAN": 3.79}}], "lowest_route_along_[1-10]": {"highest_hop": 2, "migration_barrier_eV": {"r²SCAN": 3.03, "PBEsol": 3.08, "RPBE": 2.85}}, "lowest_route_along_[11-1]": {"hops_in_a_repeat": 11, "repeat_A": {"[1-10]": 0.0, "[11-1]": 4.52}, "highest_hop": 4, "migration_barrier_eV": {"r²SCAN": 3.79, "PBEsol": 3.75, "RPBE": 3.47}}}], "result": {"in the perfect crystal": {"migration_barrier_eV": {"r²SCAN": 0.94, "PBEsol": 0.94, "RPBE": 0.87}}, "along [1-10]": {"migration_barrier_eV": {"r²SCAN": 3.03, "PBEsol": 3.08, "RPBE": 2.85}}, "along [11-1]": {"migration_barrier_eV": {"r²SCAN": 3.79, "PBEsol": 3.75, "RPBE": 3.47}}, "segregation_energy_eV_negative_if_bound": {"r²SCAN": -3.17, "PBEsol": -3.32, "RPBE": -3.04}, "easiest_top_over_the_lowest_state_in_the_perfect_crystal_eV": {"r²SCAN": -0.14, "PBEsol": -0.24, "RPBE": -0.18}, "easiest_direction_less_the_perfect_crystal_eV": {"r²SCAN": 2.08, "PBEsol": 2.13, "RPBE": 1.98}, "agreement": "The methods agree on the sign. In r²SCAN, PBEsol and RPBE the migration barrier is higher along the boundary. They span 0.15 eV, or 7% of the largest.", "with_the_segregation_energy_counted": {"about": "That difference plus the segregation energy is the change in the activation energy of the flux that this defect carries, while it's dilute and in equilibrium with the perfect crystal. A strongly bound one soon fills its sites, and then gains less. Another defect may carry more.", "easiest_direction_less_the_perfect_crystal_eV": {"r²SCAN": -1.08, "PBEsol": -1.18, "RPBE": -1.05}, "agreement": "The methods agree on the sign. In r²SCAN, PBEsol and RPBE that flux has a lower activation energy along the boundary. They span 0.13 eV, or 11% of the largest."}, "second_code": "On the same structures and the relaxations' k-points, r²SCAN gives the easiest route a migration barrier of 3.03 eV in our DFT code and 3.01 eV in VASP, 1% apart.", "log10_rates": {"about": "The common logarithm of (kT/h) exp(−E/kT), per second, with that migration barrier as E. The prefactor is assumed, and entropies and correlation are left out, so it may be off by a few powers of ten. It's for a defect that is already there.", "at_100_C": {"easiest direction": {"r²SCAN": -28.0, "PBEsol": -28.7, "RPBE": -25.6, "spread": 3.1}, "perfect crystal": {"r²SCAN": 0.2, "PBEsol": 0.2, "RPBE": 1.1, "spread": 0.9}}, "at_400_C": {"easiest direction": {"r²SCAN": -9.5, "PBEsol": -9.9, "RPBE": -8.2, "spread": 1.7}, "perfect crystal": {"r²SCAN": 6.1, "PBEsol": 6.1, "RPBE": 6.6, "spread": 0.5}}}}, "structures": {"of": "Sn in place of Si, with one Si vacancy, at the boundary, relaxed in r²SCAN", "cell_A": [[9.0838, 0.0, 0.0], [4.5419, 9.0292, 0.0], [0.0, 0.0, 28.2656]], "boundary_at_z_A": 14.13, "symbols": "W W W W Si Si Si Si Si Si Si Si Si Si Si Si Si Si Si Si W W W W W W W W W W W W W W W W W W W W W W W W W W W W W W W W W W W W W W W W W W W W W W W W W W W W Si Si Si Si Si Si Si Si Si Si Si Si Si Si Si Si Si Si Si Si Si Si Si Si Si Si Si Si Si Si Si Si Si Si Si Si Si Si Si Si Si Si Si Si Si Si Si Si Si Si Si Si Si Si Si Si Si Si Si Si Si Si Si Si Si Si Si Si Si Si Si Si Si Si Si Si Si Si Si Si Si Si Si Si Si Si Si Si Si Si Si Si Si Si Sn", "lowest_form_A": [[1.14, 0.5, 0.0], [5.68, 0.5, 0.0], [5.68, 5.01, 0.0], [10.22, 5.01, 0.0], [3.41, 3.99, 1.12], [1.14, 2.72, 1.34], [1.14, 2.72, 26.92], [3.41, 3.99, 27.15], [7.95, 3.99, 1.12], [5.68, 2.72, 1.34], [5.68, 2.72, 26.92], [7.95, 3.99, 27.15], [7.95, 8.51, 1.12], [5.68, 7.23, 1.34], [5.68, 7.23, 26.92], [7.95, 8.51, 27.15], [12.49, 8.51, 1.12], [10.22, 7.23, 1.34], [10.22, 7.23, 26.92], [12.49, 8.51, 27.15], [3.41, 1.68, 2.22], [1.14, 2.81, 4.12], [3.4, 3.95, 6.13], [1.14, 0.56, 8.09], [3.41, 1.7, 10.06], [1.14, 2.82, 12.01], [3.55, 3.91, 14.13], [1.13, 2.82, 16.26], [3.41, 1.7, 18.2], [1.14, 0.56, 20.18], [3.4, 3.95, 22.13], [1.14, 2.81, 24.14], [3.41, 1.68, 26.04], [7.95, 1.68, 2.22], [5.68, 2.81, 4.12], [7.95, 3.95, 6.13], [5.68, 0.56, 8.05], [7.94, 1.7, 10.06], [5.68, 2.81, 11.92], [7.8, 3.91, 14.13], [5.68, 2.81, 16.35], [7.94, 1.7, 18.2], [5.68, 0.56, 20.22], [7.95, 3.95, 22.13], [5.68, 2.81, 24.15], [7.95, 1.68, 26.04], [7.95, 6.19, 2.22], [5.68, 7.32, 4.12], [7.95, 8.46, 6.13], [5.68, 5.08, 8.06], [7.96, 6.21, 10.07], [5.68, 7.3, 11.96], [8.17, 8.42, 14.13], [5.68, 7.3, 16.31], [7.96, 6.21, 18.2], [5.68, 5.08, 20.21], [7.95, 8.46, 22.14], [5.68, 7.32, 24.15], [7.95, 6.19, 26.04], [12.49, 6.19, 2.22], [10.22, 7.32, 4.12], [12.49, 8.46, 6.13], [10.22, 5.07, 8.08], [12.48, 6.21, 10.07], [10.22, 7.39, 11.91], [12.26, 8.42, 14.13], [10.22, 7.39, 16.36], [12.48, 6.21, 18.2], [10.22, 5.07, 20.18], [12.49, 8.46, 22.13], [10.22, 7.32, 24.15], [12.49, 6.19, 26.04], [1.14, 0.54, 2.79], [3.4, 3.94, 3.57], [3.4, 1.68, 4.78], [1.14, 0.55, 5.47], [1.14, 2.82, 6.76], [3.4, 1.69, 7.45], [3.4, 3.96, 8.76], [1.14, 2.82, 9.45], [1.14, 0.6, 10.81], [3.38, 3.96, 11.44], [3.42, 1.72, 12.79], [10.22, 4.25, 14.13], [3.42, 1.72, 15.48], [3.38, 3.96, 16.83], [1.14, 0.6, 17.46], [1.13, 2.82, 18.82], [3.4, 3.96, 19.5], [3.4, 1.69, 20.81], [1.14, 2.82, 21.5], [1.14, 0.55, 22.8], [3.4, 1.68, 23.48], [3.4, 3.94, 24.69], [1.14, 0.54, 25.48], [5.68, 0.54, 2.78], [7.95, 3.94, 3.57], [7.95, 1.68, 4.78], [5.68, 0.55, 5.45], [5.68, 2.82, 6.75], [7.95, 1.69, 7.45], [7.96, 3.96, 8.76], [5.68, 2.83, 9.4], [5.68, 0.56, 10.59], [7.97, 3.96, 11.44], [7.93, 1.72, 12.79], [5.68, 0.54, 13.0], [5.68, 0.54, 15.26], [7.93, 1.72, 15.48], [7.97, 3.96, 16.83], [5.68, 0.56, 17.68], [5.68, 2.83, 18.87], [7.96, 3.96, 19.5], [7.95, 1.69, 20.81], [5.68, 2.82, 21.52], [5.68, 0.55, 22.82], [7.95, 1.68, 23.48], [7.95, 3.94, 24.69], [5.68, 0.54, 25.48], [5.68, 5.06, 2.78], [7.95, 8.46, 3.57], [7.95, 6.2, 4.78], [5.68, 5.06, 5.45], [5.68, 7.34, 6.76], [7.95, 6.2, 7.45], [7.94, 8.48, 8.77], [5.68, 7.36, 9.44], [5.68, 5.09, 10.61], [7.91, 8.49, 11.45], [7.92, 6.22, 12.76], [5.68, 5.0, 13.01], [5.68, 5.0, 15.26], [7.91, 8.49, 16.82], [5.68, 5.09, 17.65], [5.68, 7.36, 18.83], [7.94, 8.48, 19.5], [7.95, 6.2, 20.82], [5.68, 7.34, 21.51], [5.68, 5.06, 22.82], [7.95, 6.2, 23.48], [7.95, 8.46, 24.69], [5.68, 5.06, 25.48], [10.22, 5.06, 2.78], [12.49, 8.46, 3.57], [12.49, 6.2, 4.78], [10.22, 5.06, 5.46], [10.22, 7.34, 6.75], [12.49, 6.2, 7.45], [12.5, 8.48, 8.77], [10.22, 7.31, 9.36], [10.22, 5.07, 10.77], [12.52, 8.49, 11.45], [12.52, 6.22, 12.76], [10.22, 6.6, 14.13], [7.92, 6.22, 15.51], [12.52, 6.22, 15.51], [12.52, 8.49, 16.82], [10.22, 5.07, 17.5], [10.22, 7.31, 18.9], [12.5, 8.48, 19.5], [12.49, 6.2, 20.82], [10.22, 7.34, 21.52], [10.22, 5.06, 22.8], [12.49, 6.2, 23.48], [12.49, 8.46, 24.69], [10.22, 5.06, 25.48], [1.13, 0.61, 14.13]], "top_of_the_easiest_route_A": [[1.14, 0.5, 0.0], [5.68, 0.5, 0.0], [5.68, 5.01, 0.0], [10.22, 5.01, 0.0], [3.41, 3.99, 1.12], [1.14, 2.72, 1.34], [1.14, 2.72, 26.92], [3.41, 3.99, 27.15], [7.95, 3.99, 1.12], [5.68, 2.72, 1.34], [5.68, 2.72, 26.92], [7.95, 3.99, 27.15], [7.95, 8.51, 1.12], [5.68, 7.23, 1.34], [5.68, 7.23, 26.92], [7.95, 8.51, 27.15], [12.49, 8.51, 1.12], [10.22, 7.23, 1.34], [10.22, 7.23, 26.92], [12.49, 8.51, 27.15], [3.4, 1.68, 2.21], [1.12, 2.81, 4.1], [3.39, 3.96, 6.1], [1.11, 0.57, 8.05], [3.38, 1.72, 9.98], [1.02, 2.94, 11.83], [3.49, 3.99, 14.16], [1.19, 2.83, 16.34], [3.44, 1.67, 18.27], [1.15, 0.54, 20.21], [3.42, 3.93, 22.16], [1.14, 2.8, 24.16], [3.41, 1.67, 26.05], [7.94, 1.68, 2.21], [5.67, 2.81, 4.1], [7.93, 3.96, 6.1], [5.66, 0.57, 8.05], [7.92, 1.7, 10.02], [5.72, 2.91, 11.86], [7.92, 3.9, 14.14], [5.7, 2.86, 16.39], [7.97, 1.67, 18.22], [5.7, 0.53, 20.22], [7.96, 3.93, 22.16], [5.69, 2.8, 24.17], [7.95, 1.67, 26.05], [7.94, 6.2, 2.21], [5.67, 7.33, 4.1], [7.93, 8.48, 6.11], [5.66, 5.1, 8.02], [7.93, 6.25, 10.03], [5.65, 7.29, 11.94], [7.95, 8.24, 14.21], [5.7, 7.25, 16.37], [7.97, 6.18, 18.25], [5.7, 5.06, 20.24], [7.96, 8.44, 22.16], [5.69, 7.31, 24.16], [7.95, 6.19, 26.05], [12.48, 6.2, 2.21], [10.21, 7.33, 4.1], [12.48, 8.48, 6.11], [10.2, 5.1, 8.01], [12.47, 6.22, 10.03], [10.2, 7.32, 11.97], [12.43, 8.32, 14.13], [10.24, 7.28, 16.32], [12.51, 6.19, 18.24], [10.24, 5.06, 20.24], [12.5, 8.44, 22.15], [10.23, 7.31, 24.16], [12.5, 6.19, 26.05], [1.13, 0.55, 2.77], [3.4, 3.95, 3.56], [3.39, 1.69, 4.77], [1.12, 0.56, 5.44], [1.12, 2.84, 6.72], [3.39, 1.7, 7.44], [3.38, 3.98, 8.72], [1.11, 2.83, 9.35], [1.14, 0.6, 10.76], [3.39, 3.9, 11.36], [5.56, 2.23, 14.11], [1.08, -0.56, 14.2], [3.56, 1.59, 15.78], [3.43, 3.95, 16.92], [1.15, 0.55, 17.5], [1.16, 2.78, 18.87], [3.42, 3.94, 19.55], [3.42, 1.66, 20.86], [1.15, 2.8, 21.53], [1.15, 0.53, 22.82], [3.42, 1.67, 23.5], [3.41, 3.94, 24.71], [1.14, 0.53, 25.5], [5.67, 0.55, 2.77], [7.94, 3.95, 3.56], [7.94, 1.69, 4.77], [5.66, 0.56, 5.44], [5.66, 2.83, 6.72], [7.93, 1.7, 7.42], [7.93, 3.98, 8.72], [5.66, 2.81, 9.33], [5.61, 0.6, 10.77], [7.9, 3.98, 11.32], [8.04, 1.66, 12.74], [3.39, -0.49, 11.51], [5.64, -0.1, 14.09], [8.23, 1.59, 15.41], [8.0, 3.9, 16.9], [5.73, 0.54, 17.53], [5.7, 2.77, 18.94], [7.97, 3.93, 19.54], [7.97, 1.66, 20.83], [5.69, 2.8, 21.55], [5.69, 0.53, 22.82], [7.96, 1.67, 23.5], [7.96, 3.93, 24.71], [5.68, 0.53, 25.5], [5.67, 5.06, 2.77], [7.94, 8.47, 3.56], [7.94, 6.21, 4.77], [5.66, 5.08, 5.43], [5.66, 7.35, 6.74], [7.93, 6.22, 7.42], [7.93, 8.5, 8.76], [5.66, 7.38, 9.39], [5.64, 5.11, 10.58], [7.94, 6.21, 12.75], [5.68, 5.05, 13.01], [5.71, 5.02, 15.26], [7.98, 6.16, 15.54], [7.97, 8.4, 16.87], [5.7, 5.06, 17.69], [5.69, 7.33, 18.89], [7.97, 8.45, 19.53], [7.97, 6.18, 20.85], [5.69, 7.32, 21.54], [5.69, 5.05, 22.84], [7.96, 6.19, 23.5], [7.96, 8.45, 24.7], [5.68, 5.05, 25.5], [10.21, 5.06, 2.77], [12.48, 8.46, 3.56], [12.48, 6.21, 4.77], [10.21, 5.08, 5.43], [10.2, 7.35, 6.74], [12.47, 6.22, 7.42], [12.47, 8.49, 8.76], [10.2, 7.38, 9.42], [10.2, 5.12, 10.58], [12.47, 8.49, 11.44], [12.47, 6.21, 12.74], [10.19, 5.04, 13.0], [10.25, 5.0, 15.24], [12.49, 6.21, 15.51], [12.49, 8.46, 16.81], [10.24, 5.06, 17.66], [10.24, 7.32, 18.86], [12.51, 8.46, 19.52], [12.51, 6.19, 20.84], [10.24, 7.32, 21.53], [10.23, 5.05, 22.83], [12.5, 6.19, 23.5], [12.5, 8.45, 24.7], [10.22, 5.05, 25.5], [2.31, 1.6, 13.59]]}, "run_times": ["search for forms and paths on the learned potential PET-MAD, 3 runs (167 atoms): 40 to 1,865 s each on 16 vCPUs (AMD EPYC, AMD EPYC 9755).", "r²SCAN relaxations of forms, paths and saddles in our DFT code, 24 runs (167 atoms): 9 to 164 s each on one H100.", "force constants on the learned potential PET-MAD, from which DFT's optimiser starts, 17 runs (167 atoms): 41 to 344 s each on 8 vCPUs (AMD EPYC, AMD EPYC 9755, Intel Xeon).", "search for forms and paths on the learned potential PET-MAD, 22 runs (80 to 167 atoms): 2 to 1,949 s each on 8 vCPUs (AMD EPYC, AMD EPYC 9755, Intel Xeon).", "r²SCAN single point, with a search for lower electronic states, in our DFT code, 11 runs (167 atoms): 31 to 35 s each on one H100.", "PBEsol stresses of the perfect crystal, for its lattice, in our DFT code (3 atoms): 22 s on 16 vCPUs (AMD EPYC).", "PBEsol single point, with a search for lower electronic states, in our DFT code, 5 runs (167 atoms): 20 to 30 s each on one H100.", "RPBE stresses of the perfect crystal, for its lattice, in our DFT code (3 atoms): 25 s on 16 vCPUs (AMD EPYC).", "RPBE single point, with a search for lower electronic states, in our DFT code, 5 runs (167 atoms): 20 to 38 s each on one H100.", "r²SCAN single point, with a search for lower electronic states, in our DFT code (168 atoms): 41 s on one H200.", "PBEsol single point, with a search for lower electronic states, in our DFT code (168 atoms): 23 s on one H200.", "RPBE single point, with a search for lower electronic states, in our DFT code (168 atoms): 29 s on one H200.", "r²SCAN relaxations of forms, paths and saddles in our DFT code, 4 runs (80 atoms): 118 to 295 s each on 8 vCPUs (AMD EPYC 9755).", "r²SCAN single point, with a search for lower electronic states, in our DFT code, 6 runs (80 to 81 atoms): 194 to 289 s each on 8 vCPUs (AMD EPYC, AMD EPYC 9755).", "PBEsol single point, with a search for lower electronic states, in our DFT code, 4 runs (80 to 81 atoms): 87 to 168 s each on 8 vCPUs (AMD EPYC, AMD EPYC 9755).", "RPBE single point, with a search for lower electronic states, in our DFT code, 4 runs (80 to 81 atoms): 119 to 169 s each on 8 vCPUs (AMD EPYC, AMD EPYC 9755)."]}